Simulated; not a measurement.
{"step": "Nb(N(CH3)2)5* → Nb(CH3NCH2)(N(CH3)2)4* + H*", "face": "NbSi₂(10-12)", "about": "Part of a network of reactions for the thermal atomic layer deposition of NbSi2 on itself. The slab was cut from the crystal at rev-vdW-DF2's lattice (a = 4.810, c = 6.607 Å), and is 7.6 Å thick, with its lowest 52% of atoms held and Si outermost. In rev-vdW-DF2 it had the lowest surface energy, by only 1 to 3%, of 24 endings of 6 low-index faces that aren't polar, each in its smallest cell, at chemical potentials midway between those of the film's equilibria with its two neighbouring solids. In rev-vdW-DF2's tests of this slab with Cl, CO and an adatom, a finer k-mesh than the energies' moved an energy of adsorption by up to 0.006 eV (0.5%), a wider cell (where the site was the same) by 0.01 eV (1.0%), and more held layers by 0.03 eV (2.5%), where the percentages are of those energies' mean size.", "method": "Plane-wave PAW DFT in our DFT code. rev-vdW-DF2 made the structures and vibrations, from starts that learned potentials proposed, and r²SCAN+rVV10, optB88-vdW and RPBE are single points on those structures. optB88-vdW is close kin to rev-vdW-DF2, so their agreement shows little, and RPBE has no dispersion, so it binds large fragments too weakly. A star marks what is adsorbed. Each fragment is alone in its cell on a clean face, where a film that grows is crowded and rough. Energies are electronic, with no zero-point energy unless they say so. The slab is Nb36Si80, with its lowest 60 atoms held, in a cell of 2.05 nm² by 30 Å, with a dipole correction. Its k-mesh is 2×2 shifted for structures and 2×2 shifted for energies, which are extrapolated from a Gaussian smearing of 0.2 eV. Each energy had a search for lower electronic states. rev-vdW-DF2's also tested for a magnet, and the other methods have spin only where it found one. Wavenumbers are with the slab held still, so by the reduced mass the stretch of a bond to one of its atoms is too low, by up to about half where that atom is much the lighter. Reactants and products are each at their lowest found, and apart, from runs that aren't among those timed here. For a metal complex that any cycle doses, a whole silane, H2, O2, O3 and N2O, that is only among the forms in which it lands from the gas. Free molecules and solids were relaxed in rev-vdW-DF2 too, in cells and meshes of their own, and each method has one cutoff for them and the slab. Atoms count as bonded within 1.22 times the sum of their covalent radii plus 0.1 Å, and hollows of different stacking aren't told apart.", "search": "The learned potential PET-MAD began 18 scans and 40 guesses with the bonds half made, and refined the lowest, which it also tried at 24 other places. Another learned potential climbed from 32 copies of the lowest tops. DFT tried 4 of the lowest paths, and a lower one may exist. Moves between sites and conformers are taken to be faster than the step. One calculator jumped between all these structures, which is the likely cause of any warning on its trajectory's energy.", "known_errors": ["Against 15 barriers of small molecules on Ru, Rh, Ir and NiAl, derived from measurements (three are those of functionals that match molecular beams, one of them RPBE), the mean absolute error was 0.41 eV (46% of the mean size) in rev-vdW-DF2, 0.50 (55%) in r²SCAN+rVV10, 0.35 (39%) in optB88-vdW and 0.16 (18%) in RPBE. On average rev-vdW-DF2 put the 7 from the gas 0.56 eV (77%) too low, the 5 splittings on the surface 0.29 eV (31%) too low and the 3 recombinations 0.28 eV (22%) too high. In rev-vdW-DF2, 29 differences between them of over 0.2 eV (0.87 on average) were 58% off, and 86% had the right sign. So rev-vdW-DF2 missed our pass mark (0.2 eV and 25%, with differences under 50% off and 85% right in sign). RPBE met it. Trends between faces are barely tested. No measured case had a halogen, a precursor or a large ligand, or was on Mo or a silicide.", "In all 26 whole reactions that were checked against tabulated enthalpies (of metal halides, carbonyls and RuO₄), all four methods put the way from the gaseous precursor to the film too far uphill, by a mean 1.6 to 1.9 eV a molecule (47% to 57% of the mean size). Their spread doesn't show this error, and how it's shared among the steps is unknown.", "A random 162 steps were searched again on PET-MAD alone, about three times as hard and from another seed. In rev-vdW-DF2 its top was over 0.1 eV lower (about 14% of a typical barrier) in 24, and that much higher in 11. Only 10 of the lower ones were converged saddles that lead to the products, and those were at most 0.5 eV lower.", "As a test of the program alone, VASP made r²SCAN+rVV10 single points on the same structures for 1099 steps of smaller fragments without spin. Its barriers differed from our DFT code's by a mean 0.004 eV (0.6% of their mean size), and by at most 0.03."], "outcome": "The top is a saddle that was converged on DFT's forces, with a negative curvature along its mode. DFT relaxations from its two sides gave the structures before and after it. Those could stop at 0.05 eV/Å, so either may be a shelf and no true minimum.", "top_above_the_reactants_eV": {"rev-vdW-DF2": 0.3, "r²SCAN+rVV10": 0.23, "optB88-vdW": 0.35, "RPBE": -0.09, "range": "0.44 eV, 181% of their mean size (0.12 eV without RPBE)"}, "top_above_the_free_molecule_eV": {"rev-vdW-DF2": -0.67, "r²SCAN+rVV10": -0.77, "optB88-vdW": -0.83, "RPBE": 0.54, "range": "1.37 eV, 195% of their mean size (0.16 eV without RPBE)", "signs": "differ, but only by RPBE's"}, "reaction_energy_eV": {"rev-vdW-DF2": -0.88, "r²SCAN+rVV10": -1.14, "optB88-vdW": -0.7, "RPBE": 0.17, "range": "1.31 eV, 181% of their mean size (0.44 eV without RPBE)", "signs": "differ, but only by RPBE's"}, "rates": {"about": "By transition-state theory, at kT/h over the highest in free energy of the top and the two sides, with no tunnelling, diffusion or count of equivalent paths. Where two fragments meet, a constant is per site, and is to be multiplied by both coverages. The adsorbate's atoms vibrate harmonically on a rigid slab, with imaginary modes and those under 50 cm⁻¹ raised to that, which understates the entropy of what is loosely bound.", "°C": [200, 300, 400], "forward": {"rev-vdW-DF2_zero_point_change_to_the_top_eV": -0.13, "rev-vdW-DF2_prefactor_over_the_top_at_300_°C_per_s": "2.0e+13", "log10_rate_constant_per_s": {"rev-vdW-DF2": [11.5, 11.9, 12.1], "r²SCAN+rVV10": [12.2, 12.5, 12.7], "optB88-vdW": [10.9, 11.4, 11.8], "RPBE": [7.7, 7.9, 8.2], "range": [4.5, 4.6, 4.5], "range_without_RPBE": [1.3, 1.1, 0.9]}}, "backward": {"rev-vdW-DF2_zero_point_change_to_the_top_eV": -0.15, "rev-vdW-DF2_prefactor_over_the_top_at_300_°C_per_s": "6.9e+16", "log10_rate_constant_per_s": {"rev-vdW-DF2": [5.7, 7.8, 9.3], "r²SCAN+rVV10": [3.6, 6.1, 7.9], "optB88-vdW": [7.0, 8.9, 10.3], "RPBE": [13.0, 13.1, 13.1], "range": [9.4, 7.0, 5.2], "range_without_RPBE": [3.4, 2.8, 2.4]}}, "from_the_gas": {"about": "Of an ideal gas that is trapped at every collision, and then either leaves or takes this step, on 15 sites a nm².", "collisions_per_site_and_s_at_10_Pa": [4600.0, 4100.0, 3800.0], "log10_chance_per_collision": {"rev-vdW-DF2": [0.0, 0.0, -0.1], "r²SCAN+rVV10": [0.0, 0.0, 0.0], "optB88-vdW": [0.0, 0.0, 0.0], "RPBE": [-18.1, -16.5, -15.3], "range": [18.1, 16.5, 15.3], "range_without_RPBE": [0.0, 0.0, 0.1]}}}, "in_rev-vdW-DF2": {"apart": {"Nb(N(CH3)2)5*": "no bond to the slab", "Nb(CH3NCH2)(N(CH3)2)4*": "Nb to 1 Si; C to 1 Si; N to 1 Nb; N to 1 Si", "H*": "H to 1 Nb and 1 Si"}, "along_the_path": {"before": {"eV_against_the_top_on_the_structures_mesh": -0.12, "parting_C34–H37_Å": 1.14, "bonded": "no bond to the slab"}, "top": {"eV_against_the_top_on_the_structures_mesh": 0.0, "parting_C34–H37_Å": 1.52, "bonded": "H to 1 Si"}, "after": {"eV_against_the_top_on_the_structures_mesh": -0.28, "parting_C34–H37_Å": 2.98, "bonded": "H to 1 Nb and 1 Si"}}, "at_the_top": {"bonds_to_the_slab_Å": {"H37–Si(s)": [1.65]}, "own_bonds_Å": {"Nb1–N6": 1.97, "C2–N6": 1.45, "N6–C7": 1.45, "Nb1–N15": 2.0, "C11–N15": 1.46, "N15–C16": 1.46, "Nb1–N24": 1.99, "C20–N24": 1.46, "N24–C25": 1.46, "Nb1–N33": 2.26, "C29–N33": 1.46, "N33–C34": 1.33, "Nb1–N42": 2.04, "C38–N42": 1.46, "N42–C43": 1.45}, "bader_charge_e": 0.11, "bader_charges_e": {"Nb1": 2.35, "C2": 0.32, "N6": -1.09, "C7": 0.34, "C11": 0.34, "N15": -1.12, "C16": 0.34, "C20": 0.33, "N24": -1.12, "C25": 0.33, "C29": 0.31, "N33": -1.16, "C34": 0.51, "C38": 0.33, "N42": -1.09, "C43": 0.35}, "work_function_eV": {"clean": 4.98, "with_it": 3.58}, "largest_move_of_a_slab_atom_Å": 0.11, "wavenumbers_cm-1": "395i 21 25 35 38 49 56 59 75 80 94 97 101 111 119 130 131 139 163 172 178 191 199 203 211 219 223 224 225 229 234 255 266 280 299 310 316 326 337 340 350 366 383 515 524 528 532 555 560 925 931 932 937 942 959 989 1030 1033 1035 1038 1048 1053 1058 1064 1071 1099 1100 1103 1108 1112 1130 1134 1138 1151 1208 1222 1231 1233 1236 1269 1379 1380 1382 1384 1386 1397 1402 1404 1406 1409 1410 1414 1419 1420 1422 1424 1429 1430 1434 1436 1438 1438 1441 1447 1451 1454 1455 1461 1529 2853 2859 2866 2866 2870 2872 2876 2878 2886 2898 2900 2904 2906 2910 2910 2912 2917 2925 2951 2967 2997 2998 3012 3014 3023 3026 3029 3043 3069", "structure_Å": "Nb1 0.00 0.00 4.57; C2 1.42 1.73 2.58; H3 0.36 1.79 2.26; H4 2.00 1.36 1.71; H5 1.77 2.76 2.81; N6 1.56 0.84 3.71; C7 2.93 0.71 4.18; H8 2.99 0.03 5.04; H9 3.58 0.32 3.37; H10 3.35 1.70 4.48; C11 0.98 -0.59 7.39; H12 0.31 -0.62 8.27; H13 1.87 -1.20 7.64; H14 1.31 0.44 7.23; N15 0.32 -1.12 6.20; C16 -0.15 -2.48 6.41; H17 -0.59 -2.89 5.50; H18 0.69 -3.14 6.72; H19 -0.90 -2.51 7.22; C20 -2.48 1.18 3.23; H21 -2.87 0.96 2.22; H22 -1.78 2.02 3.15; H23 -3.34 1.49 3.85; N24 -1.83 0.00 3.80; C25 -2.77 -1.11 3.95; H26 -2.27 -1.99 4.36; H27 -3.60 -0.83 4.62; H28 -3.21 -1.39 2.98; C29 1.65 -2.62 3.65; H30 2.46 -2.20 3.02; H31 1.56 -3.69 3.39; H32 1.95 -2.52 4.70; N33 0.41 -1.89 3.40; C34 -0.17 -2.21 2.25; H35 -1.13 -1.74 1.99; H36 0.00 -3.21 1.82; H37 0.59 -1.58 1.08; C38 -1.54 1.81 6.45; H39 -1.27 1.89 7.53; H40 -2.14 2.71 6.20; H41 -2.18 0.93 6.33; N42 -0.35 1.72 5.62; C43 0.45 2.92 5.76; H44 0.78 3.06 6.81; H45 -0.13 3.82 5.48; H46 1.34 2.87 5.13; Si(s) 1.19 -1.21 -0.41"}}, "notes": ["Nb(N(CH3)2)5* is taken as it lands from the gas, with no full bond from its Nb to the slab. A form with one may be much lower, and may be the one in which it lands on another face.", "Whatever has over nine atoms other than H is in a wider cell than the rest. Each energy is taken against its own cell's clean slab.", "In RPBE the reactant lies above the free molecule at this structure, so that method's rates here mean little.", "In RPBE the top lies below the reactants or the products, so the barrier is only the rise to the higher of those."], "run_times": ["a search for a fragment's poses with the learned potential PET-MAD (162 atoms): 1,676 s on 16 vCPUs (AMD EPYC).", "a search for a step's saddles with the learned potential PET-MAD (162 atoms): 2,759 s on 16 vCPUs (Intel Xeon).", "rev-vdW-DF2 search for a saddle and its ends in our DFT code, with the learned potential PET-MAD choosing the steps, 2 runs (162 atoms): 1,123 to 3,660 s each on 16 vCPUs (AMD EPYC, Intel Xeon).", "rev-vdW-DF2 relaxation of a slab in our DFT code (116 atoms): 73 s on 16 vCPUs (AMD EPYC).", "rev-vdW-DF2 single point on a slab in our DFT code, with a search for lower electronic states, 3 runs (116 to 162 atoms): 61 to 348 s each on 16 vCPUs (AMD EPYC, Intel Xeon).", "r²SCAN+rVV10 single point on a slab in our DFT code, with a search for lower electronic states, 2 runs (116 to 162 atoms): 156 to 402 s each on 16 vCPUs (AMD EPYC, Intel Xeon).", "optB88-vdW single point on a slab in our DFT code, with a search for lower electronic states, 2 runs (116 to 162 atoms): 49 to 142 s each on 16 vCPUs (AMD EPYC, Intel Xeon).", "RPBE single point on a slab in our DFT code, with a search for lower electronic states, 2 runs (116 to 162 atoms): 61 to 63 s each on 16 vCPUs (AMD EPYC, Intel Xeon).", "searches for saddles and their ends with a learned potential, and not DFT (162 atoms): 11 s on one shared H100.", "rev-vdW-DF2 force constants of an adsorbate by finite differences in our DFT code, 8 runs (162 atoms): 893 to 3,701 s each on 16 vCPUs (AMD EPYC, Intel Xeon)."]}